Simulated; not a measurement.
{"formula": "Cu2ZnTiS4", "space_group": "I-42m", "property": "spin–orbit splittings at the band edges", "method": {"name": "r²SCAN with spin–orbit coupling", "program": "dft", "known_error": "In our tests on 11 semiconductors with no atom heavier than tellurium, r²SCAN's split-off energies were typically 5% under the measured ones (in Carrier and Wei, arXiv:cond-mat/0403409), while its gaps are usually too narrow, and its spin splittings have had only one test against measurement (Sakano et al., arXiv:1205.3005)."}, "notes": ["The bands, and so the gap, were made self-consistent with spin–orbit coupling, with no atom moved.", "Coordinates of k are in the reciprocal axes of the conventional cell.", "The remaining notes are on the crystal's structure and ground state.", "r²SCAN puts Cu's and Ag's filled d levels too high, so such a compound's gap is typically 0.6 to 1.1 eV too narrow, and can close."], "caution": "Some of these results are doubtful; see the notes after them.", "values": {"r²SCAN_gap_without_the_coupling_eV": 0.77, "r²SCAN_gap_with_the_coupling_eV": 0.75, "valence_top_at": "near k = (0.47, 0.47, 0)", "conduction_bottom_at": "Γ", "valence_spin_splitting_meV": 44, "valence_spin_splitting_coefficient_α_eV_Å": 0.47, "conduction_spin_splitting_meV": 0, "conduction_spin_splitting_coefficient_α_eV_Å": "under 0.05"}, "structure": {"cell": {"a": 5.353, "c": 10.512}, "sites": [["Cu", "4d", 0, 0.5, 0.25], ["Zn", "2a", 0, 0, 0], ["Ti", "2b", 0, 0, 0.5], ["S", "8i", 0.2464, 0.2464, 0.3727]], "relaxed_in": "r²SCAN", "starting_structure": "a calculated one from the Alexandria database"}, "ground_state": {"method": "r²SCAN", "program": "dft", "energy_above_hull_meV_per_atom": 37, "magnetic_order": "none"}, "notes_on_the_results": {"notes": ["r²SCAN's gap with the coupling, 0.75 eV, is well under HSE06's with spin–orbit coupling, 1.63, which can make the spin splittings many times too large.", "Without the coupling, neither edge is a threefold level that lies clear of the other bands, so no split-off energy is given.", "Spins at the valence edge: the band's two branches lie 44 meV apart. The edge lies 0.052 Å⁻¹ from the zone-boundary point k = (0.5, 0.5, 0), where time reversal makes them meet, and 15 meV higher than the band there. Near that point they part by 2αk, with a linear coefficient α of 0.47 eV Å along [1 1 0], 0.07 along [1 −1 0], and next to nothing at right angles to both. The spins keep mostly to one axis, along [1 −1 0]. Their component along it makes up 98% of their squared length, with each direction of k weighted by its splitting squared. The points that are equivalent to it, or nearly, have other axes, and over them all the share is 50%. Rashba's pattern makes up 36% of the spins' squared length, with the same weights.", "Spins at the conduction edge: the band's two branches lie within 1 meV of each other. Near Γ they have no splitting that is linear in k, or one with a coefficient under 0.05 eV Å. The fit gives about 0.020, which is too small to be resolved here."]}, "run_times": {"this_property": ["r²SCAN+SOC single point with band energies (8 atoms, 5×5×5 k-mesh, with a search for the band edges over many further k-points): 17 s on 16 vCPUs (AMD EPYC)."]}}